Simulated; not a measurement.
{"formula": "BaZn4Ge3", "space_group": "P4/mmm", "property": "electric field gradients and quadrupole couplings", "method": {"name": "r²SCAN", "program": "dft", "known_error": "In our tests on 74 crystals, 83 quadrupole couplings of various elements lay typically 10% from the measured ones, and within 25% four times in five, though small ones can be far off."}, "notes": ["The gradients are for atoms at rest. Vzz is the tensor's principal value of largest size. A coupling is the size of eQVzz/h, for the isotope's tabulated quadrupole moment Q (Stone, IAEA, INDC(NDS)-0833, 2021). A site's number counts its element's sites in the structure's order."], "caution": "Some of these results are doubtful; see the notes after them.", "structure": {"cell": {"a": 4.509, "c": 7.885}, "sites": [["Ba", "1a", 0, 0, 0], ["Zn", "4i", 0, 0.5, 0.3268], ["Ge", "1b", 0, 0, 0.5], ["Ge", "2h", 0.5, 0.5, 0.1638]], "relaxed_in": "r²SCAN", "starting_structure": "a calculated one from the Alexandria database"}, "values": {"sites": {"Ba": {"Vzz_1e21_V_per_m2": 3.68, "asymmetry": 0.0, "isotope": "137Ba", "quadrupole_coupling_size_MHz": 21.0, "highest_NQR_line_MHz": 10.5}, "Zn": {"Vzz_1e21_V_per_m2": -1.54, "asymmetry": 0.86, "Vzz_axis": "along c (towards a neighbouring Zn)", "isotope": "67Zn", "quadrupole_coupling_size_MHz": 4.56, "highest_NQR_line_MHz": 1.23}, "Ge1": {"Vzz_1e21_V_per_m2": -4.98, "asymmetry": 0.0, "isotope": "73Ge", "quadrupole_coupling_size_MHz": 23.6, "highest_NQR_line_MHz": 3.93}, "Ge2": {"Vzz_1e21_V_per_m2": 8.2, "asymmetry": 0.0, "isotope": "73Ge", "quadrupole_coupling_size_MHz": 38.9, "highest_NQR_line_MHz": 6.48}}}, "ground_state": {"method": "r²SCAN", "program": "dft", "energy_above_hull_meV_per_atom": 33, "magnetic_order": "none"}, "notes_on_the_results": {"notes": ["At Ba, Ge1 and Ge2, a coarser mesh of k-points may change the gradient by up to a quarter, or by 0.04 × 10²¹ V/m² where it is small.", "Where the asymmetry is near 1, Vzz's sign and axis say little."]}, "run_times": {"this_property": ["r²SCAN single point with electric field gradients (8 atoms, 2,366 k-points): 11 s on 16 vCPUs (AMD EPYC).", "r²SCAN single point with electric field gradients (8 atoms, 1,152 k-points): 31 s on 4 vCPUs (AMD EPYC).", "Together these used 5.0 vCPU-minutes."]}}